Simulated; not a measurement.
{"formula": "MgCoNiIn", "space_group": "F-43m", "property": "magnetic moments under pressure", "method": {"name": "r²SCAN, from cells of slightly less and more volume with the shape and atoms relaxed, at 0 K", "program": "dft", "known_error": "In our tests of r²SCAN on three strongly magnetic metals, the net moment's fall with pressure was within 12% of the measured one in two of them, but three times too small in YFe₂, and in 29 crystals whose d ln m/d ln V was 1 or more, another meta-GGA found no magnetic order in half, and typically differed by a factor of two in the rest."}, "notes": ["The remaining notes are on the crystal's structure and ground state.", "r²SCAN puts the magnetic metals Cr, Fe and Co too low in energy beside many of their compounds, so one that has been made can seem unstable, most of all where that element is among its competing phases.", "r²SCAN can give a metal moments that are too large, or that the real one lacks, and can choose the wrong order."], "caution": "The crystal's structure or ground state is in some doubt; see the notes after the results.", "structure": {"cell": {"a": 6.157}, "sites": [["Mg", "4a", 0, 0, 0], ["Co", "4c", 0.25, 0.25, 0.25], ["Ni", "4d", 0.75, 0.75, 0.75], ["In", "4b", 0.5, 0.5, 0.5]], "relaxed_in": "r²SCAN", "starting_structure": "a calculated one from the Open Quantum Materials Database"}, "values": {"log_moment_slope_with_log_volume": 1.0, "hydrostatic_bulk_modulus_GPa": 107}, "ground_state": {"method": "r²SCAN", "program": "dft", "energy_above_hull_meV_per_atom": 105, "magnetic_order": "antiferromagnetic"}, "notes_on_the_results": {"notes": ["With 2% less and more volume (steps of 0.02 in ln V), and the shape and atoms relaxed, in the same magnetic order, the pressure changes by +2.24 and −2.04 GPa, which is a bulk modulus of 107 GPa.", "The integral of the spin density's size, which is 0.49 μB per atom, changes by −2.07% when squeezed and by +1.95% when stretched, so d ln m/d ln V is 1.00.", "The remaining notes are on the crystal's structure and ground state.", "In its magnetic order, a distortion strains the crystal by up to 1.6%, which is averaged out in the structure that is given."]}, "run_times": {"this_property": ["r²SCAN relaxation in a fixed cell, 5 runs (16 atoms, 392 k-points, spin-polarised, 1 step): 20 to 80 s each on 16 vCPUs, summing to 4.0 min."]}}